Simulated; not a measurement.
{"formula": "Ag5Al7", "space_group": "Amm2", "property": "orbital make-up of the electronic states", "method": {"name": "r²SCAN, with Löwdin's projections of the states", "program": "our DFT code", "known_error": "In our tests on 61 crystals, our DFT code and VASP agreed within 0.05 eV on a centre and 1 point on a share nine times in ten, but another choice of orbitals often changes a share by 10 to 60% of itself, and typically moves a centre by 0.1 eV, or by 0.3 for an early metal's d and 0.7 for a metal's p."}, "notes": ["Our DFT code projects the states on free atoms' orbitals, made orthogonal by Löwdin's method, and our own script averages over energy, so counts and shares are approximate.", "A shell's centre is the mean energy of the middle 80% of its filled states, over all its element's atoms, and its marks are the means around their 10% and 90% points. Its count includes its share of the bonds, so a formally empty shell has one too.", "Energies are from the Fermi level, and states are counted down to −12 eV, or −17 for Al 3p. A shell may have gaps between its marks, so its centre is a mean and needn't be a level. Weight in a distant band can pull a mark far out, and the centre too.", "Densities of states are of both spins, and are converged to about 5%, except beside narrow peaks and in dips. Those at the Fermi level are averaged over about 0.1 eV, so beside a steep edge they take in its tail."], "caution": "Some of these results are doubtful; see the notes after them.", "structure": {"cell": {"a": 3.932, "b": 6.016, "c": 16.64}, "sites": [["Ag", "2a", 0, 0, 0], ["Ag", "2a", 0, 0, 0.1712], ["Ag", "2a", 0, 0, 0.5025], ["Ag", "4e", 0.5, 0.2489, 0.4085], ["Al", "2a", 0, 0, 0.3337], ["Al", "2a", 0, 0, 0.6651], ["Al", "2a", 0, 0, 0.8328], ["Al", "4e", 0.5, 0.2448, 0.745], ["Al", "4e", 0.5, 0.2465, 0.0782]], "relaxed_in": "r²SCAN", "starting_structure": "a calculated one from the Alexandria database"}, "values": {"filled_shells": {"Ag 4d": {"electrons_per_atom": 9.7, "centre_eV": -5.87, "lower_mark_eV": -7.0, "upper_mark_eV": -4.5}, "Al 3p": {"electrons_per_atom": 2.3, "centre_eV": -4.3, "lower_mark_eV": -8.4, "upper_mark_eV": -0.9}}, "states_at_the_fermi_level_per_eV_per_atom": 0.29, "mean_states_per_eV_per_atom_in_ranges_from_the_fermi_level": {"−1.5 to 0 eV": 0.29, "−0.3 to 0 eV": 0.3, "0 to 0.3 eV": 0.29, "0 to 1.5 eV": 0.32}, "shares_at_the_fermi_level_percent": {"Al 3p": 48, "Ag 4d": 8, "the rest": 43}, "states_at_the_fermi_level_per_eV_per_atom_of_its_element": {"Ag 4d": 0.058, "Al 3p": 0.24}}, "ground_state": {"method": "r²SCAN", "program": "our DFT code", "energy_above_hull_meV_per_atom": 36, "magnetic_order": "none"}, "notes_on_the_results": {"notes": ["Within 1.5 eV of the Fermi level the density of states, per eV and atom and averaged over about 0.1 eV, is highest (0.36) at the upper end of that range. Within 1.5 eV of the Fermi level it is lowest (0.27) at −0.75 eV.", "The rest of the states lies in shells that aren't named, such as most elements' outer s, or in no orbital, as between the atoms. At the Fermi level it is so large that the named shells are a poor description. Most metals' empty p shells aren't projected on, so their neighbours' counts and shares take in part of that weight."]}, "run_times": {"this_property": ["Our DFT code, r²SCAN single point with density of states (12 atoms, 441 k-points, 2,448-point k-mesh for the density of states): 61 s on 16 vCPUs (AMD EPYC)."]}}